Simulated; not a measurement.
{"formula": "Sn2WO5", "space_group": "P2_1/c", "property": "infrared spectrum", "method": {"name": "r²SCAN+rVV10, from the harmonic vibrations at Γ and the Born charges, with the response to a field in r²SCAN", "program": "dft", "known_error": "In our tests of r²SCAN on 200 measured infrared and Raman lines of 41 crystals, half of the frequencies were within 1.6% and nine in ten within 7%, soft ones worst, but no intensity was compared with a measurement."}, "notes": ["By symmetry, the optical modes are 48Ag + 48Bg, seen in Raman spectra alone; and 47Au + 46Bu, seen in infrared spectra alone.", "Only a few kinds of bond are examined in naming a mode's motion, so it may also stretch others.", "The lines are at their harmonic, transverse frequencies. Stability away from Γ wasn't calculated. Intensities are areas, averaged over directions and for a mole of the formula as it's written. A relative one has the largest as 100, and is null where symmetry forbids the line. Brackets give the direction of the field that is absorbed. Only the main shares of the kinetic energy are given.", "The values leave out spin–orbit coupling.", "The remaining notes are on the crystal's structure and ground state.", "The gap in r²SCAN+rVV10 is typically 20 to 30% too narrow, by our tests."], "caution": "Some of these results are doubtful; see the notes after them.", "structure": {"cell": {"a": 7.943, "b": 13.651, "c": 10.61, "beta": 114.41}, "sites": [["Sn", "4e", 0.059, 0.1501, 0.1083], ["Sn", "4e", 0.1931, 0.0982, 0.7984], ["Sn", "4e", 0.2601, 0.6476, 0.041], ["Sn", "4e", 0.4036, 0.6019, 0.7297], ["W", "4e", 0.2243, 0.168, 0.4626], ["W", "4e", 0.4317, 0.6736, 0.3954], ["O", "4e", 0.0161, 0.2157, 0.4862], ["O", "4e", 0.1479, 0.0587, 0.3755], ["O", "4e", 0.1756, 0.2372, 0.2921], ["O", "4e", 0.2212, 0.7193, 0.4167], ["O", "4e", 0.3082, 0.1134, 0.6507], ["O", "4e", 0.3119, 0.1809, 0.0617], ["O", "4e", 0.3516, 0.5633, 0.3046], ["O", "4e", 0.3741, 0.7419, 0.2206], ["O", "4e", 0.4825, 0.119, 0.9201], ["O", "4e", 0.4856, 0.1773, 0.5161]], "relaxed_in": "r²SCAN+rVV10", "starting_structure": "a calculated one from the Materials Project"}, "values": {"infrared_active_lines": 93, "strongest_line_cm-1": 513, "its_intensity_km_per_mol": 1444, "total_intensity_km_per_mol": 9770, "highest_polar_longitudinal_frequency_cm-1": 945, "lines": [{"frequency_cm-1": 16, "symmetry": "Ag", "relative_intensity": null, "raman_active": true, "kinetic_energy": "Sn 49%, W 36%"}, {"frequency_cm-1": 27, "symmetry": "Ag", "relative_intensity": null, "raman_active": true, "kinetic_energy": "Sn 51%, W 35%"}, {"frequency_cm-1": 42, "symmetry": "Bg", "relative_intensity": null, "raman_active": true, "kinetic_energy": "Sn 55%, W 33%"}, {"frequency_cm-1": 45, "symmetry": "Bg", "relative_intensity": null, "raman_active": true, "kinetic_energy": "Sn 56%, W 32%"}, {"frequency_cm-1": 45, "symmetry": "Au (∥ b)", "relative_intensity": 0, "raman_active": false, "kinetic_energy": "Sn 54%, W 37%"}, {"frequency_cm-1": 49, "symmetry": "Ag", "relative_intensity": null, "raman_active": true, "kinetic_energy": "Sn 57%, W 34%"}, {"frequency_cm-1": 49, "symmetry": "Au (∥ b)", "relative_intensity": 0, "raman_active": false, "kinetic_energy": "Sn 69%, W 21%"}, {"frequency_cm-1": 50, "symmetry": "Bu (⊥ b)", "relative_intensity": 0, "raman_active": false, "kinetic_energy": "Sn 55%, W 35%"}, {"frequency_cm-1": 52, "symmetry": "Bg", "relative_intensity": null, "raman_active": true, "kinetic_energy": "Sn 67%, W 23%"}, {"frequency_cm-1": 61, "symmetry": "Bg", "relative_intensity": null, "raman_active": true, "kinetic_energy": "Sn 92%"}, {"frequency_cm-1": 62, "symmetry": "Ag", "relative_intensity": null, "raman_active": true, "kinetic_energy": "Sn 87%"}, {"frequency_cm-1": 64, "symmetry": "Bu (⊥ b)", "relative_intensity": 4, "raman_active": false, "kinetic_energy": "Sn 88%"}, {"frequency_cm-1": 64, "symmetry": "Au (∥ b)", "relative_intensity": 0, "raman_active": false, "kinetic_energy": "Sn 92%"}, {"frequency_cm-1": 66, "symmetry": "Ag", "relative_intensity": null, "raman_active": true, "kinetic_energy": "Sn 82%"}, {"frequency_cm-1": 67, "symmetry": "Bu (⊥ b)", "relative_intensity": 0, "raman_active": false, "kinetic_energy": "Sn 82%"}, {"frequency_cm-1": 69, "symmetry": "Ag", "relative_intensity": null, "raman_active": true, "kinetic_energy": "Sn 81%"}, {"frequency_cm-1": 74, "symmetry": "Bu (⊥ b)", "relative_intensity": 0, "raman_active": false, "kinetic_energy": "Sn 83%"}, {"frequency_cm-1": 76, "symmetry": "Bg", "relative_intensity": null, "raman_active": true, "kinetic_energy": "Sn 85%"}, {"frequency_cm-1": 77, "symmetry": "Au (∥ b)", "relative_intensity": 0, "raman_active": false, "kinetic_energy": "Sn 77%"}, {"frequency_cm-1": 77, "symmetry": "Bg", "relative_intensity": null, "raman_active": true, "kinetic_energy": "Sn 61%, W 24%, O 16%"}, {"frequency_cm-1": 77, "symmetry": "Ag", "relative_intensity": null, "raman_active": true, "kinetic_energy": "Sn 84%"}, {"frequency_cm-1": 79, "symmetry": "Au (∥ b)", "relative_intensity": 0, "raman_active": false, "kinetic_energy": "Sn 79%, W 17%"}, {"frequency_cm-1": 80, "symmetry": "Au (∥ b)", "relative_intensity": 0, "raman_active": false, "kinetic_energy": "Sn 70%, O 17%"}, {"frequency_cm-1": 81, "symmetry": "Bg", "relative_intensity": null, "raman_active": true, "kinetic_energy": "Sn 79%"}, {"frequency_cm-1": 82, "symmetry": "Au (∥ b)", "relative_intensity": 0, "raman_active": false, "kinetic_energy": "Sn 70%, W 17%"}, {"frequency_cm-1": 84, "symmetry": "Bu (⊥ b)", "relative_intensity": 4, "raman_active": false, "kinetic_energy": "Sn 73%, W 17%"}, {"frequency_cm-1": 84, "symmetry": "Ag", "relative_intensity": null, "raman_active": true, "kinetic_energy": "Sn 76%"}, {"frequency_cm-1": 87, "symmetry": "Bg", "relative_intensity": null, "raman_active": true, "kinetic_energy": "Sn 76%"}, {"frequency_cm-1": 87, "symmetry": "Bu (⊥ b)", "relative_intensity": 0, "raman_active": false, "kinetic_energy": "Sn 84%"}, {"frequency_cm-1": 88, "symmetry": "Ag", "relative_intensity": null, "raman_active": true, "kinetic_energy": "Sn 70%, W 23%"}, {"frequency_cm-1": 91, "symmetry": "Bg", "relative_intensity": null, "raman_active": true, "kinetic_energy": "Sn 67%, W 21%"}, {"frequency_cm-1": 91, "symmetry": "Bu (⊥ b)", "relative_intensity": 6, "raman_active": false, "kinetic_energy": "Sn 74%, W 17%"}, {"frequency_cm-1": 96, "symmetry": "Au (∥ b)", "relative_intensity": 0, "raman_active": false, "kinetic_energy": "Sn 59%, W 28%"}, {"frequency_cm-1": 103, "symmetry": "Bu (⊥ b)", "relative_intensity": 1, "raman_active": false, "kinetic_energy": "W 42%, Sn 34%, O 24%"}, {"frequency_cm-1": 104, "symmetry": "Bg", "relative_intensity": null, "raman_active": true, "kinetic_energy": "W 39%, Sn 38%, O 23%"}, {"frequency_cm-1": 106, "symmetry": "Au (∥ b)", "relative_intensity": 0, "raman_active": false, "kinetic_energy": "Sn 45%, W 40%, O 16%"}, {"frequency_cm-1": 106, "symmetry": "Ag", "relative_intensity": null, "raman_active": true, "kinetic_energy": "W 42%, Sn 35%, O 23%"}, {"frequency_cm-1": 109, "symmetry": "Bg", "relative_intensity": null, "raman_active": true, "kinetic_energy": "Sn 44%, W 36%, O 20%"}, {"frequency_cm-1": 111, "symmetry": "Bu (⊥ b)", "relative_intensity": 4, "raman_active": false, "kinetic_energy": "W 42%, Sn 36%, O 21%"}, {"frequency_cm-1": 111, "symmetry": "Ag", "relative_intensity": null, "raman_active": true, "kinetic_energy": "Sn 42%, W 41%, O 17%"}, {"frequency_cm-1": 112, "symmetry": "Au (∥ b)", "relative_intensity": 2, "raman_active": false, "kinetic_energy": "Sn 57%, W 22%, O 21%"}, {"frequency_cm-1": 124, "symmetry": "Ag", "relative_intensity": null, "raman_active": true, "kinetic_energy": "Sn 61%, O 29%"}, {"frequency_cm-1": 127, "symmetry": "Bu (⊥ b)", "relative_intensity": 2, "raman_active": false, "kinetic_energy": "Sn 76%, O 20%"}, {"frequency_cm-1": 131, "symmetry": "Bg", "relative_intensity": null, "raman_active": true, "kinetic_energy": "Sn 70%, O 24%"}, {"frequency_cm-1": 132, "symmetry": "Au (∥ b)", "relative_intensity": 0, "raman_active": false, "kinetic_energy": "Sn 74%, W 16%"}, {"frequency_cm-1": 138, "symmetry": "Ag", "relative_intensity": null, "raman_active": true, "kinetic_energy": "O 46%, Sn 35%, W 19%"}, {"frequency_cm-1": 138, "symmetry": "Au (∥ b)", "relative_intensity": 4, "raman_active": false, "kinetic_energy": "Sn 49%, O 30%, W 21%"}, {"frequency_cm-1": 140, "symmetry": "Bg", "relative_intensity": null, "raman_active": true, "kinetic_energy": "W 44%, O 31%, Sn 25%"}, {"frequency_cm-1": 146, "symmetry": "Bg", "relative_intensity": null, "raman_active": true, "kinetic_energy": "W 40%, O 32%, Sn 28%"}, {"frequency_cm-1": 146, "symmetry": "Au (∥ b)", "relative_intensity": 0, "raman_active": false, "kinetic_energy": "O 44%, W 31%, Sn 25%"}, {"frequency_cm-1": 148, "symmetry": "Bu (⊥ b)", "relative_intensity": 36, "raman_active": false, "kinetic_energy": "Sn 40%, O 36%, W 24%"}, {"frequency_cm-1": 149, "symmetry": "Bu (⊥ b)", "relative_intensity": 0, "raman_active": false, "kinetic_energy": "O 48%, W 30%, Sn 23%"}, {"frequency_cm-1": 150, "symmetry": "Ag", "relative_intensity": null, "raman_active": true, "kinetic_energy": "Sn 48%, O 31%, W 21%"}, {"frequency_cm-1": 150, "symmetry": "Au (∥ b)", "relative_intensity": 0, "raman_active": false, "kinetic_energy": "Sn 52%, W 31%, O 18%"}, {"frequency_cm-1": 155, "symmetry": "Bg", "relative_intensity": null, "raman_active": true, "kinetic_energy": "Sn 59%, W 21%, O 20%"}, {"frequency_cm-1": 159, "symmetry": "Ag", "relative_intensity": null, "raman_active": true, "kinetic_energy": "Sn 37%, W 34%, O 29%"}, {"frequency_cm-1": 161, "symmetry": "Bu (⊥ b)", "relative_intensity": 5, "raman_active": false, "kinetic_energy": "Sn 42%, W 37%, O 21%"}, {"frequency_cm-1": 162, "symmetry": "Bu (⊥ b)", "relative_intensity": 5, "raman_active": false, "kinetic_energy": "Sn 60%, O 25%"}, {"frequency_cm-1": 163, "symmetry": "Bg", "relative_intensity": null, "raman_active": true, "kinetic_energy": "O 41%, Sn 40%, W 20%"}, {"frequency_cm-1": 164, "symmetry": "Au (∥ b)", "relative_intensity": 0, "raman_active": false, "kinetic_energy": "O 60%, Sn 26%"}, {"frequency_cm-1": 164, "symmetry": "Ag", "relative_intensity": null, "raman_active": true, "kinetic_energy": "O 41%, Sn 30%, W 29%"}, {"frequency_cm-1": 165, "symmetry": "Au (∥ b)", "relative_intensity": 0, "raman_active": false, "kinetic_energy": "O 48%, Sn 30%, W 22%"}, {"frequency_cm-1": 169, "symmetry": "Bg", "relative_intensity": null, "raman_active": true, "kinetic_energy": "O 49%, Sn 47%"}, {"frequency_cm-1": 171, "symmetry": "Bu (⊥ b)", "relative_intensity": 4, "raman_active": false, "kinetic_energy": "Sn 55%, O 37%"}, {"frequency_cm-1": 171, "symmetry": "Ag", "relative_intensity": null, "raman_active": true, "kinetic_energy": "Sn 64%, O 28%"}, {"frequency_cm-1": 177, "symmetry": "Bg", "relative_intensity": null, "raman_active": true, "kinetic_energy": "O 52%, Sn 36%"}, {"frequency_cm-1": 177, "symmetry": "Bu (⊥ b)", "relative_intensity": 8, "raman_active": false, "kinetic_energy": "O 68%, Sn 19%"}, {"frequency_cm-1": 181, "symmetry": "Ag", "relative_intensity": null, "raman_active": true, "kinetic_energy": "O 62%, Sn 28%"}, {"frequency_cm-1": 183, "symmetry": "Au (∥ b)", "relative_intensity": 0, "raman_active": false, "kinetic_energy": "Sn 51%, O 31%, W 17%"}, {"frequency_cm-1": 191, "symmetry": "Ag", "relative_intensity": null, "raman_active": true, "kinetic_energy": "O 77%"}, {"frequency_cm-1": 194, "symmetry": "Bg", "relative_intensity": null, "raman_active": true, "kinetic_energy": "O 69%, W 17%"}, {"frequency_cm-1": 194, "symmetry": "Bu (⊥ b)", "relative_intensity": 0, "raman_active": false, "kinetic_energy": "O 54%, Sn 32%"}, {"frequency_cm-1": 200, "symmetry": "Ag", "relative_intensity": null, "raman_active": true, "kinetic_energy": "O 53%, Sn 45%"}, {"frequency_cm-1": 203, "symmetry": "Bg", "relative_intensity": null, "raman_active": true, "kinetic_energy": "O 63%, W 20%, Sn 16%"}, {"frequency_cm-1": 204, "symmetry": "Au (∥ b)", "relative_intensity": 1, "raman_active": false, "kinetic_energy": "O 63%, Sn 24%"}, {"frequency_cm-1": 206, "symmetry": "Bu (⊥ b)", "relative_intensity": 0, "raman_active": false, "kinetic_energy": "O 57%, Sn 42%"}, {"frequency_cm-1": 208, "symmetry": "Au (∥ b)", "relative_intensity": 0, "raman_active": false, "kinetic_energy": "Sn 56%, O 33%"}, {"frequency_cm-1": 210, "symmetry": "Bg", "relative_intensity": null, "raman_active": true, "kinetic_energy": "O 76%, Sn 16%"}, {"frequency_cm-1": 211, "symmetry": "Ag", "relative_intensity": null, "raman_active": true, "kinetic_energy": "O 68%, Sn 25%"}, {"frequency_cm-1": 213, "symmetry": "Bu (⊥ b)", "relative_intensity": 2, "raman_active": false, "kinetic_energy": "O 68%, Sn 26%"}, {"frequency_cm-1": 215, "symmetry": "Au (∥ b)", "relative_intensity": 0, "raman_active": false, "kinetic_energy": "O 84%", "motion": "turns WO₅ groups"}, {"frequency_cm-1": 219, "symmetry": "Bg", "relative_intensity": null, "raman_active": true, "kinetic_energy": "Sn 56%, O 34%"}, {"frequency_cm-1": 222, "symmetry": "Ag", "relative_intensity": null, "raman_active": true, "kinetic_energy": "O 59%, Sn 35%"}, {"frequency_cm-1": 222, "symmetry": "Au (∥ b)", "relative_intensity": 0, "raman_active": false, "kinetic_energy": "O 72%, Sn 19%"}, {"frequency_cm-1": 226, "symmetry": "Ag", "relative_intensity": null, "raman_active": true, "kinetic_energy": "O 76%", "motion": "turns WO₅ groups"}, {"frequency_cm-1": 229, "symmetry": "Bu (⊥ b)", "relative_intensity": 1, "raman_active": false, "kinetic_energy": "O 81%", "motion": "turns WO₅ groups"}, {"frequency_cm-1": 235, "symmetry": "Bg", "relative_intensity": null, "raman_active": true, "kinetic_energy": "O 88%", "motion": "turns WO₅ groups"}, {"frequency_cm-1": 239, "symmetry": "Bu (⊥ b)", "relative_intensity": 0, "raman_active": false, "kinetic_energy": "O 60%, W 26%"}, {"frequency_cm-1": 244, "symmetry": "Au (∥ b)", "relative_intensity": 0, "raman_active": false, "kinetic_energy": "O 69%, W 21%", "motion": "turns WO₅ groups"}, {"frequency_cm-1": 245, "symmetry": "Ag", "relative_intensity": null, "raman_active": true, "kinetic_energy": "O 51%, W 39%"}, {"frequency_cm-1": 247, "symmetry": "Bg", "relative_intensity": null, "raman_active": true, "kinetic_energy": "O 62%, W 24%"}, {"frequency_cm-1": 247, "symmetry": "Au (∥ b)", "relative_intensity": 0, "raman_active": false, "kinetic_energy": "O 85%", "motion": "turns WO₅ groups"}, {"frequency_cm-1": 248, "symmetry": "Bu (⊥ b)", "relative_intensity": 0, "raman_active": false, "kinetic_energy": "O 75%, W 17%"}, {"frequency_cm-1": 260, "symmetry": "Bg", "relative_intensity": null, "raman_active": true, "kinetic_energy": "O 65%, W 25%", "motion": "bends WO₅ groups"}, {"frequency_cm-1": 260, "symmetry": "Au (∥ b)", "relative_intensity": 0, "raman_active": false, "kinetic_energy": "O 65%, W 24%", "motion": "bends WO₅ groups"}, {"frequency_cm-1": 274, "symmetry": "Ag", "relative_intensity": null, "raman_active": true, "kinetic_energy": "O 75%, W 19%", "motion": "bends WO₅ groups"}, {"frequency_cm-1": 275, "symmetry": "Bu (⊥ b)", "relative_intensity": 11, "raman_active": false, "kinetic_energy": "O 77%, W 19%", "motion": "bends WO₅ groups"}, {"frequency_cm-1": 278, "symmetry": "Bu (⊥ b)", "relative_intensity": 42, "raman_active": false, "kinetic_energy": "O 72%, W 25%", "motion": "bends WO₅ groups"}, {"frequency_cm-1": 282, "symmetry": "Ag", "relative_intensity": null, "raman_active": true, "kinetic_energy": "O 77%, W 20%", "motion": "bends WO₅ groups"}, {"frequency_cm-1": 292, "symmetry": "Au (∥ b)", "relative_intensity": 2, "raman_active": false, "kinetic_energy": "O 86%", "motion": "bends WO₅ groups"}, {"frequency_cm-1": 294, "symmetry": "Bg", "relative_intensity": null, "raman_active": true, "kinetic_energy": "O 88%", "motion": "bends WO₅ groups"}, {"frequency_cm-1": 297, "symmetry": "Bu (⊥ b)", "relative_intensity": 9, "raman_active": false, "kinetic_energy": "O 89%", "motion": "bends WO₅ groups"}, {"frequency_cm-1": 299, "symmetry": "Ag", "relative_intensity": null, "raman_active": true, "kinetic_energy": "O 86%", "motion": "bends WO₅ groups"}, {"frequency_cm-1": 303, "symmetry": "Bu (⊥ b)", "relative_intensity": 7, "raman_active": false, "kinetic_energy": "O 84%", "motion": "bends WO₅ groups"}, {"frequency_cm-1": 310, "symmetry": "Ag", "relative_intensity": null, "raman_active": true, "kinetic_energy": "O 84%", "motion": "bends WO₅ groups"}, {"frequency_cm-1": 310, "symmetry": "Au (∥ b)", "relative_intensity": 3, "raman_active": false, "kinetic_energy": "O 94%", "motion": "bends WO₅ groups"}, {"frequency_cm-1": 313, "symmetry": "Bu (⊥ b)", "relative_intensity": 0, "raman_active": false, "kinetic_energy": "O 83%", "motion": "bends WO₅ groups"}, {"frequency_cm-1": 316, "symmetry": "Bg", "relative_intensity": null, "raman_active": true, "kinetic_energy": "O 90%", "motion": "bends WO₅ groups"}, {"frequency_cm-1": 319, "symmetry": "Bg", "relative_intensity": null, "raman_active": true, "kinetic_energy": "O 95%", "motion": "bends WO₅ groups"}, {"frequency_cm-1": 322, "symmetry": "Au (∥ b)", "relative_intensity": 2, "raman_active": false, "kinetic_energy": "O 91%", "motion": "bends WO₅ groups"}, {"frequency_cm-1": 327, "symmetry": "Au (∥ b)", "relative_intensity": 0, "raman_active": false, "kinetic_energy": "O 92%", "motion": "bends WO₅ groups"}, {"frequency_cm-1": 328, "symmetry": "Ag", "relative_intensity": null, "raman_active": true, "kinetic_energy": "O 87%", "motion": "bends WO₅ groups"}, {"frequency_cm-1": 332, "symmetry": "Au (∥ b)", "relative_intensity": 22, "raman_active": false, "kinetic_energy": "O 78%, W 17%", "motion": "bends WO₅ groups"}, {"frequency_cm-1": 335, "symmetry": "Bg", "relative_intensity": null, "raman_active": true, "kinetic_energy": "O 90%", "motion": "bends WO₅ groups"}, {"frequency_cm-1": 346, "symmetry": "Ag", "relative_intensity": null, "raman_active": true, "kinetic_energy": "O 92%", "motion": "bends WO₅ groups"}, {"frequency_cm-1": 347, "symmetry": "Bu (⊥ b)", "relative_intensity": 15, "raman_active": false, "kinetic_energy": "O 89%", "motion": "bends WO₅ groups"}, {"frequency_cm-1": 350, "symmetry": "Bu (⊥ b)", "relative_intensity": 0, "raman_active": false, "kinetic_energy": "O 94%", "motion": "bends WO₅ groups"}, {"frequency_cm-1": 360, "symmetry": "Ag", "relative_intensity": null, "raman_active": true, "kinetic_energy": "O 93%", "motion": "bends WO₅ groups"}, {"frequency_cm-1": 361, "symmetry": "Bg", "relative_intensity": null, "raman_active": true, "kinetic_energy": "O 82%", "motion": "bends WO₅ groups"}, {"frequency_cm-1": 369, "symmetry": "Au (∥ b)", "relative_intensity": 0, "raman_active": false, "kinetic_energy": "O 96%", "motion": "bends WO₅ groups"}, {"frequency_cm-1": 374, "symmetry": "Bg", "relative_intensity": null, "raman_active": true, "kinetic_energy": "O 96%", "motion": "bends WO₅ groups"}, {"frequency_cm-1": 381, "symmetry": "Bu (⊥ b)", "relative_intensity": 0, "raman_active": false, "kinetic_energy": "O 94%", "motion": "bends WO₅ groups"}, {"frequency_cm-1": 382, "symmetry": "Ag", "relative_intensity": null, "raman_active": true, "kinetic_energy": "O 94%", "motion": "bends WO₅ groups"}, {"frequency_cm-1": 383, "symmetry": "Au (∥ b)", "relative_intensity": 2, "raman_active": false, "kinetic_energy": "O 90%", "motion": "bends WO₅ groups"}, {"frequency_cm-1": 389, "symmetry": "Bg", "relative_intensity": null, "raman_active": true, "kinetic_energy": "O 92%", "motion": "bends WO₅ groups"}, {"frequency_cm-1": 404, "symmetry": "Bu (⊥ b)", "relative_intensity": 63, "raman_active": false, "kinetic_energy": "O 89%", "motion": "bends WO₅ groups"}, {"frequency_cm-1": 404, "symmetry": "Ag", "relative_intensity": null, "raman_active": true, "kinetic_energy": "O 89%", "motion": "bends WO₅ groups"}, {"frequency_cm-1": 426, "symmetry": "Au (∥ b)", "relative_intensity": 4, "raman_active": false, "kinetic_energy": "O 85%", "motion": "bends WO₅ groups"}, {"frequency_cm-1": 428, "symmetry": "Bg", "relative_intensity": null, "raman_active": true, "kinetic_energy": "O 89%", "motion": "bends WO₅ groups"}, {"frequency_cm-1": 436, "symmetry": "Au (∥ b)", "relative_intensity": 0, "raman_active": false, "kinetic_energy": "O 96%", "motion": "bends WO₅ groups"}, {"frequency_cm-1": 436, "symmetry": "Ag", "relative_intensity": null, "raman_active": true, "kinetic_energy": "O 98%", "motion": "bends WO₅ groups"}, {"frequency_cm-1": 436, "symmetry": "Bg", "relative_intensity": null, "raman_active": true, "kinetic_energy": "O 94%", "motion": "bends WO₅ groups"}, {"frequency_cm-1": 440, "symmetry": "Bu (⊥ b)", "relative_intensity": 0, "raman_active": false, "kinetic_energy": "O 98%", "motion": "bends WO₅ groups"}, {"frequency_cm-1": 442, "symmetry": "Au (∥ b)", "relative_intensity": 0, "raman_active": false, "kinetic_energy": "O 97%", "motion": "bends WO₅ groups"}, {"frequency_cm-1": 444, "symmetry": "Bg", "relative_intensity": null, "raman_active": true, "kinetic_energy": "O 97%", "motion": "bends WO₅ groups"}, {"frequency_cm-1": 464, "symmetry": "Bu (⊥ b)", "relative_intensity": 7, "raman_active": false, "kinetic_energy": "O 97%", "motion": "bends WO₅ groups"}, {"frequency_cm-1": 467, "symmetry": "Ag", "relative_intensity": null, "raman_active": true, "kinetic_energy": "O 97%", "motion": "bends WO₅ groups"}, {"frequency_cm-1": 476, "symmetry": "Ag", "relative_intensity": null, "raman_active": true, "kinetic_energy": "O 96%", "motion": "bends WO₅ groups"}, {"frequency_cm-1": 477, "symmetry": "Bu (⊥ b)", "relative_intensity": 3, "raman_active": false, "kinetic_energy": "O 96%", "motion": "bends WO₅ groups"}, {"frequency_cm-1": 480, "symmetry": "Au (∥ b)", "relative_intensity": 2, "raman_active": false, "kinetic_energy": "O 97%", "motion": "bends WO₅ groups"}, {"frequency_cm-1": 485, "symmetry": "Bg", "relative_intensity": null, "raman_active": true, "kinetic_energy": "O 96%", "motion": "bends WO₅ groups"}, {"frequency_cm-1": 492, "symmetry": "Au (∥ b)", "relative_intensity": 3, "raman_active": false, "kinetic_energy": "O 96%", "motion": "bends WO₅ groups"}, {"frequency_cm-1": 492, "symmetry": "Ag", "relative_intensity": null, "raman_active": true, "kinetic_energy": "O 96%", "motion": "bends WO₅ groups"}, {"frequency_cm-1": 493, "symmetry": "Bu (⊥ b)", "relative_intensity": 20, "raman_active": false, "kinetic_energy": "O 95%", "motion": "bends WO₅ groups"}, {"frequency_cm-1": 493, "symmetry": "Bg", "relative_intensity": null, "raman_active": true, "kinetic_energy": "O 97%", "motion": "stretches Sn–O"}, {"frequency_cm-1": 505, "symmetry": "Au (∥ b)", "relative_intensity": 10, "raman_active": false, "kinetic_energy": "O 97%", "motion": "bends WO₅ groups"}, {"frequency_cm-1": 513, "symmetry": "Bu (⊥ b)", "relative_intensity": 100, "raman_active": false, "kinetic_energy": "O 91%", "motion": "stretches Sn–O"}, {"frequency_cm-1": 513, "symmetry": "Bg", "relative_intensity": null, "raman_active": true, "kinetic_energy": "O 98%", "motion": "bends WO₅ groups"}, {"frequency_cm-1": 514, "symmetry": "Ag", "relative_intensity": null, "raman_active": true, "kinetic_energy": "O 91%", "motion": "stretches Sn–O"}, {"frequency_cm-1": 532, "symmetry": "Ag", "relative_intensity": null, "raman_active": true, "kinetic_energy": "O 97%", "motion": "stretches W–O antisymmetrically"}, {"frequency_cm-1": 538, "symmetry": "Bu (⊥ b)", "relative_intensity": 85, "raman_active": false, "kinetic_energy": "O 97%", "motion": "stretches W–O antisymmetrically"}, {"frequency_cm-1": 551, "symmetry": "Ag", "relative_intensity": null, "raman_active": true, "kinetic_energy": "O 97%", "motion": "stretches W–O antisymmetrically"}, {"frequency_cm-1": 553, "symmetry": "Bu (⊥ b)", "relative_intensity": 12, "raman_active": false, "kinetic_energy": "O 97%", "motion": "stretches W–O antisymmetrically"}, {"frequency_cm-1": 558, "symmetry": "Au (∥ b)", "relative_intensity": 7, "raman_active": false, "kinetic_energy": "O 92%", "motion": "stretches W–O antisymmetrically"}, {"frequency_cm-1": 561, "symmetry": "Bu (⊥ b)", "relative_intensity": 35, "raman_active": false, "kinetic_energy": "O 96%", "motion": "stretches Sn–O"}, {"frequency_cm-1": 562, "symmetry": "Bg", "relative_intensity": null, "raman_active": true, "kinetic_energy": "O 92%", "motion": "stretches W–O antisymmetrically"}, {"frequency_cm-1": 564, "symmetry": "Ag", "relative_intensity": null, "raman_active": true, "kinetic_energy": "O 96%", "motion": "stretches Sn–O"}, {"frequency_cm-1": 565, "symmetry": "Au (∥ b)", "relative_intensity": 3, "raman_active": false, "kinetic_energy": "O 95%", "motion": "stretches W–O antisymmetrically"}, {"frequency_cm-1": 568, "symmetry": "Bg", "relative_intensity": null, "raman_active": true, "kinetic_energy": "O 95%", "motion": "stretches Sn–O"}, {"frequency_cm-1": 584, "symmetry": "Au (∥ b)", "relative_intensity": 10, "raman_active": false, "kinetic_energy": "O 98%", "motion": "stretches W–O antisymmetrically"}, {"frequency_cm-1": 592, "symmetry": "Bg", "relative_intensity": null, "raman_active": true, "kinetic_energy": "O 98%", "motion": "stretches W–O antisymmetrically"}, {"frequency_cm-1": 608, "symmetry": "Bu (⊥ b)", "relative_intensity": 3, "raman_active": false, "kinetic_energy": "O 98%", "motion": "stretches W–O antisymmetrically"}, {"frequency_cm-1": 608, "symmetry": "Ag", "relative_intensity": null, "raman_active": true, "kinetic_energy": "O 98%", "motion": "stretches W–O antisymmetrically"}, {"frequency_cm-1": 615, "symmetry": "Au (∥ b)", "relative_intensity": 5, "raman_active": false, "kinetic_energy": "O 98%", "motion": "stretches W–O antisymmetrically"}, {"frequency_cm-1": 619, "symmetry": "Bg", "relative_intensity": null, "raman_active": true, "kinetic_energy": "O 98%", "motion": "stretches W–O antisymmetrically"}, {"frequency_cm-1": 624, "symmetry": "Bu (⊥ b)", "relative_intensity": 2, "raman_active": false, "kinetic_energy": "O 97%", "motion": "stretches W–O antisymmetrically"}, {"frequency_cm-1": 625, "symmetry": "Ag", "relative_intensity": null, "raman_active": true, "kinetic_energy": "O 98%", "motion": "stretches W–O antisymmetrically"}, {"frequency_cm-1": 649, "symmetry": "Au (∥ b)", "relative_intensity": 17, "raman_active": false, "kinetic_energy": "O 96%", "motion": "stretches W–O antisymmetrically"}, {"frequency_cm-1": 656, "symmetry": "Bg", "relative_intensity": null, "raman_active": true, "kinetic_energy": "O 96%", "motion": "stretches W–O antisymmetrically"}, {"frequency_cm-1": 661, "symmetry": "Au (∥ b)", "relative_intensity": 14, "raman_active": false, "kinetic_energy": "O 97%", "motion": "stretches W–O antisymmetrically"}, {"frequency_cm-1": 669, "symmetry": "Ag", "relative_intensity": null, "raman_active": true, "kinetic_energy": "O 97%", "motion": "stretches W–O antisymmetrically"}, {"frequency_cm-1": 675, "symmetry": "Bu (⊥ b)", "relative_intensity": 0, "raman_active": false, "kinetic_energy": "O 97%", "motion": "stretches W–O antisymmetrically"}, {"frequency_cm-1": 677, "symmetry": "Bg", "relative_intensity": null, "raman_active": true, "kinetic_energy": "O 96%", "motion": "stretches W–O antisymmetrically"}, {"frequency_cm-1": 748, "symmetry": "Ag", "relative_intensity": null, "raman_active": true, "kinetic_energy": "O 94%", "motion": "stretches W–O"}, {"frequency_cm-1": 758, "symmetry": "Bu (⊥ b)", "relative_intensity": 17, "raman_active": false, "kinetic_energy": "O 95%", "motion": "stretches W–O"}, {"frequency_cm-1": 759, "symmetry": "Ag", "relative_intensity": null, "raman_active": true, "kinetic_energy": "O 96%", "motion": "stretches W–O"}, {"frequency_cm-1": 760, "symmetry": "Bg", "relative_intensity": null, "raman_active": true, "kinetic_energy": "O 96%", "motion": "stretches W–O"}, {"frequency_cm-1": 765, "symmetry": "Au (∥ b)", "relative_intensity": 0, "raman_active": false, "kinetic_energy": "O 96%", "motion": "stretches W–O"}, {"frequency_cm-1": 766, "symmetry": "Bg", "relative_intensity": null, "raman_active": true, "kinetic_energy": "O 95%", "motion": "stretches W–O"}, {"frequency_cm-1": 780, "symmetry": "Bu (⊥ b)", "relative_intensity": 2, "raman_active": false, "kinetic_energy": "O 97%", "motion": "stretches W–O"}, {"frequency_cm-1": 784, "symmetry": "Au (∥ b)", "relative_intensity": 6, "raman_active": false, "kinetic_energy": "O 96%", "motion": "stretches W–O"}, {"frequency_cm-1": 883, "symmetry": "Ag", "relative_intensity": null, "raman_active": true, "kinetic_energy": "O 96%", "motion": "stretches W–O"}, {"frequency_cm-1": 884, "symmetry": "Au (∥ b)", "relative_intensity": 16, "raman_active": false, "kinetic_energy": "O 96%", "motion": "stretches W–O"}, {"frequency_cm-1": 888, "symmetry": "Bu (⊥ b)", "relative_intensity": 5, "raman_active": false, "kinetic_energy": "O 96%", "motion": "stretches W–O"}, {"frequency_cm-1": 889, "symmetry": "Bg", "relative_intensity": null, "raman_active": true, "kinetic_energy": "O 96%", "motion": "stretches W–O"}, {"frequency_cm-1": 933, "symmetry": "Ag", "relative_intensity": null, "raman_active": true, "kinetic_energy": "O 94%", "motion": "stretches W–O"}, {"frequency_cm-1": 935, "symmetry": "Au (∥ b)", "relative_intensity": 9, "raman_active": false, "kinetic_energy": "O 94%", "motion": "stretches W–O"}, {"frequency_cm-1": 938, "symmetry": "Bg", "relative_intensity": null, "raman_active": true, "kinetic_energy": "O 94%", "motion": "stretches W–O"}, {"frequency_cm-1": 942, "symmetry": "Bu (⊥ b)", "relative_intensity": 3, "raman_active": false, "kinetic_energy": "O 93%", "motion": "stretches W–O"}]}, "ground_state": {"method": "r²SCAN+rVV10", "program": "dft", "energy_above_hull_meV_per_atom": 29, "magnetic_order": "none"}, "notes_on_the_results": {"notes": ["The second strongest line, at 538 cm⁻¹, is 85% as strong as the strongest, so a small error could make them change places.", "The Born charges, as means over directions and each element's atoms, are 3.13 for Sn, 6.79 for W and −2.61 for O. A line's dipole needn't follow from the mean Born charges, since their principal values run from 2.26 to 4.43 for Sn, from 4.36 to 8.53 for W and from −5.18 to −0.59 for O.", "The lowest vibration at Γ, at 16 cm⁻¹, is too near zero to tell whether the crystal would distort."]}, "run_times": {"this_property": ["r²SCAN+rVV10 finite-difference Γ-point phonons with their ground state (64 atoms, 20 k-points): 45 min on 16 vCPUs (AMD EPYC).", "r²SCAN DFPT permittivity and Born charges with their ground state (64 atoms, 20 k-points, further k-points of its own for the field's response): 7 s on one H100 GPU.", "Together these used 12 vCPU-hours and 7 s of an H100."]}}